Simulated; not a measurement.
{"formula": "YVO3", "space_group": "Pnma", "property": "pair of antisites", "of": {"defect": "V and Y on each other's sites", "charge": 0}, "method": {"name": "r²SCAN+U (U = 1 eV on V) supercell, relaxed in a fixed cell", "program": "dft", "known_error": "It wasn't checked against measurement; in seven tests a larger cell changed it by up to 0.34 eV, and may change it by more where the two atoms aren't neighbours or leave their sites."}, "notes": ["Two nearby atoms of unlike elements, from among V and Y, were exchanged in a ferromagnetic supercell of 80 atoms that repeats every 10.5 Å, and all atoms were relaxed in the fixed cell.", "Only the neutral defect was calculated, though in a crystal with a gap a charged one may cost less.", "The remaining notes are on the crystal's structure and ground state.", "In our tests on oxides, the gap in r²SCAN with a U missed measured ones by 0.5 eV on average, and was about as often too wide as too narrow.", "r²SCAN+U can choose the wrong magnetic order, or give one to a crystal that really has none."], "caution": "Some of these results are doubtful; see the notes after them.", "values": {"energy_to_exchange_two_nearby_atoms_eV": 2.72}, "structure": {"cell": {"a": 5.683, "b": 7.534, "c": 5.273}, "sites": [["Y", "4c", 0.0711, 0.25, 0.4808], ["V", "4a", 0, 0, 0], ["O", "4c", 0.4559, 0.25, 0.6141], ["O", "8d", 0.189, 0.5567, 0.695]], "relaxed_in": "r²SCAN+U (U = 1 eV on V)", "starting_structure": "a measured one from the Crystallography Open Database"}, "ground_state": {"method": "r²SCAN+U", "program": "dft", "energy_above_hull_meV_per_atom": 0, "magnetic_order": "ferromagnetic"}, "notes_on_the_results": {"notes": ["The cheapest pair is V–Y (3.08 Å), whose exchange takes 2.72 eV.", "The mean distance to the atoms that were nearest to each site goes from 2.02 to 2.19 Å with Y on V's site (6 O) and from 2.35 to 2.36 Å with V on Y's site (6 O, which end at 1.91 to 3.29 Å). The distances that shorten by 0.4 Å or more, to under 3.6 Å, are 1 V–V from 3.35 to 2.92 Å, 1 O–V from 2.66 to 2.10 Å, 1 V–Y from 3.86 to 3.40 Å and 1 O–V from 3.60 to 3.16 Å.", "The exchanged atoms' moments: V +1.6 μB, against +1.5 on its own site. Each is counted in a sphere whose size follows the atom's shortest bond, so part of a change can come from that. The crystal's gap in r²SCAN+U is 0.97 eV, and the swap leaves no level deep in it, and no free electrons or holes. Its empty levels lie down to about 0.1 eV under the conduction band.", "With a U, electrons can settle in several states. Those beside the swap weren't fully searched, and no start moved an electron between atoms, so a lower state may have been missed.", "A learned potential (PET-OMat) gave DFT its first guesses, and found no other low minimum by pushing the atoms around this pair, leaving aside any in which it goes back. Also relaxed: V–Y (3.18 Å), 0.01 eV higher; V–Y (3.35 Å), 0.09 eV higher."]}, "run_times": {"this_property": ["The learned potential PET-OMat, relaxations of a supercell with an antisite pair (80 atoms, 3 defect positions): 63 s on 16 vCPUs (AMD EPYC).", "r²SCAN+U relaxation in a fixed cell, 4 runs (80 atoms, 16 k-points, spin-polarised): from 2.6 min (5 steps) to 7.2 min (11 steps) on 16 vCPUs (AMD EPYC), summing to 20 min.", "r²SCAN+U single point, 7 runs (spin-polarised): from 17 s (20 atoms, 192 k-points) to 4.8 min (80 atoms, 48 k-points) on 16 vCPUs (AMD EPYC), summing to 24 min.", "r²SCAN+U single point (20 atoms, 64 k-points, spin-polarised): 17 s on 4 vCPUs (AMD EPYC).", "Together these used 12 vCPU-hours.", "Its runs, timed or not, include those on the perfect crystal."]}}